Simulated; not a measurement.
{"formula": "RaLa2H8", "space_group": "Immm", "property": "refractive index and optical absorption", "method": {"name": "r²SCAN by independent particles, moved to HSE06's gap, without excitons, local fields, phonons or spin–orbit coupling", "program": "dft", "known_error": "In our tests on 54 crystals with direct gaps over 1.2 eV, it missed the refractive index measured below the gap by 3% on average, while Abbe numbers were about a quarter too high, and absorption near the edge was often only half the measured."}, "notes": ["r²SCAN misplaces the f levels of La, so the transitions from or to them are unreliable.", "The onsets share the error of HSE06's gap. In our tests on 150 semiconductors to which it gave 1 to 4 eV, HSE06 missed the measured gap by 0.3 eV on average, and was up to about 1 eV too narrow in ionic ones.", "Coordinates of k are in the reciprocal axes of the conventional cell.", "The remaining notes are on the crystal's structure and ground state.", "Nearly all the compounds of Ra from which the hull is built are copies of like elements' compounds, so a missing competing phase is likelier than usual.", "The gap in r²SCAN is typically 20 to 30% too narrow, by our tests."], "caution": "Some of these results are doubtful; see the notes after them.", "structure": {"cell": {"a": 4.015, "b": 6.062, "c": 12.223}, "sites": [["Ra", "2a", 0, 0, 0], ["La", "4i", 0, 0, 0.3177], ["H", "4h", 0, 0.1879, 0.5], ["H", "4j", 0.5, 0, 0.1779], ["H", "8l", 0, 0.2831, 0.1682]], "relaxed_in": "r²SCAN", "starting_structure": "a guess, made by putting other elements into another crystal's structure, with its cell estimated from like compounds, by learned potentials and a fit to DFT's volumes"}, "values": {"refractive_index_at_long_wavelengths": 2.36, "electronic_permittivity": 5.58, "refractive_index_at_589_nm": 2.56, "refractive_index_at_589_nm_by_polarisation": {"along a": 2.53, "along b": 2.66, "along c": 2.49}, "birefringence_at_long_wavelengths": 0.086, "birefringence_at_589_nm": 0.166, "abbe_number": null, "onset_of_direct_absorption_at_1_per_μm_eV": 2.93, "onset_above_band_gap_eV": 0.46, "onset_of_direct_absorption_at_10_per_μm_eV": 3.12, "direct_absorption_at_589_nm_per_μm": 0, "efficiency_of_an_ideal_solar_cell_0.5_μm_thick_by_direct_absorption_percent": 4.4}, "ground_state": {"method": "r²SCAN", "program": "dft", "energy_above_hull_meV_per_atom": 24, "magnetic_order": "none"}, "notes_on_the_results": {"notes": ["Every transition is moved up by 0.35 eV, which makes the least direct gap 2.93 eV, as in HSE06. The band gap in HSE06 is 2.47 eV, and without phonons nothing is absorbed between the two.", "The transition across r²SCAN's least direct gap, at a point near k = (0, 0.27, 0.77), is allowed: its Kane energy 2|p|²/m is 2.24 eV, as a mean over polarisations (0.00 along a, 6.5 along b and 0.25 along c).", "Some polarisation reaches 1 per μm at 2.93 eV, and at 3.21 eV all of them do, a spread of 0.28 eV. By axis, it is first reached at 3.21 eV along a, 2.93 eV along b and 3.01 eV along c.", "Up to 10 eV, the mean ε₂, smoothed by 0.1 eV, has peaks of 5.8 at 3.5 eV and 6.8 at 5.2 eV.", "The mean index rises by 0.2021 from 656 to 486 nm, for an Abbe number of 7.7, which doesn't count, since with phonons the crystal would absorb some of that light across its indirect gap.", "Sunlight (AM1.5G) offers 6.6 mA/cm² above the band gap of 2.47 eV, of which a film 500 nm thick on a mirror, with no reflection at its front, absorbs 2.3 by direct transitions. With only the radiative loss of a perfect absorber with that gap, a film's efficiency would be 4.4%. With so indirect a gap a real film also absorbs with a phonon's help, as silicon does, and could be far more efficient."]}, "run_times": {"this_property": ["HSE06 single point with band energies (11 atoms, 72 k-points, bands at 7 k-points): 17 s on 16 vCPUs (Intel Xeon).", "r²SCAN single point with independent-particle optics, 2 runs (11 atoms, 120 k-points): 16 s (1 k-point for the optics, 47 empty bands) and 3.6 min (62 empty bands, k·p interpolation between the k-points) on 4 vCPUs (Intel Xeon).", "Together these used 20 vCPU-minutes."]}}